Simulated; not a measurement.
{"material": "amorphous Si₈₅B₁₅ oxynitride with 77% N", "family": "silicate glasses and oxynitrides", "design": {"base": "Si", "second": "B", "second_percent": 15, "third": null, "third_percent": 0, "fourth": null, "fourth_percent": 0, "nitrogen": 77}, "nominal_atomic_percent": {"B": 6.28, "N": 44.78, "O": 13.38, "Si": 35.57}, "method": "One cell of this glass, which learned potentials quenched from the melt and DFT then relaxed. One cell's values scatter about the glass's. Springs kept the hot anions from pairing. So fast a quench leaves more disorder than a real glass has, and the composition may really crystallise or unmix. VASP then calculated the cells in r²SCAN+rVV10 at one k-point, without spin. A cell counts as relaxed if no force is over 0.15 eV/Å. A learned potential proposes how the ions follow a strain or a field, and directions in which it slides are pinned. That can leave one cell's modulus a fifth too high. The moduli are Voigt's averages, an upper bound. Neighbours are counted within 1.32 times the cation's usual distance to its three nearest anions, and their means are over the cations. The mean bond length averages each kind of bond's median. The formation energy is from the elements' crystals and molecules, whose runs had their own cutoff and k-meshes, with no correction. The electrons' responses are plain r²SCAN's. The spectrum is of independent electrons on a finer mesh, with the empty bands raised by HSE06's shift. Tauc's line is fitted where α is 30,000 to 200,000 per cm, and no gap is given where it ends well below the cells' lowest transitions. The index is at 633 nm, from ε∞ in a finite field, with that spectrum's dispersion.", "check_against_measurements": {"summary": "Against measurements on dense films and bulk glasses of oxides and oxynitrides, this method's mean error, and its root-mean-square error in a change, were: density 1% low and 5% (45 cases); Young's modulus 18% low and 21% (29 cases); index 1% high and 3% (34 cases); dielectric constant κ 3% low and 37% (76 cases); Tauc gap 13% low and 23% (31 cases, and 1 with no value). Over amorphous materials of all sorts, they were 1% high and 2% for 50 bond lengths, and 1% high and 13% for 53 coordination numbers. No formation energy or thermal conductivity was compared.", "properties": {"density": {"bar": "met", "least_change_taken_as_resolved": "12%"}, "Young's modulus": {"bar": "missed, with an error in a change of 21% (23% among films), against a bar of 11% and 64% for predicting no change", "least_change_taken_as_resolved": "26%"}, "refractive index": {"bar": "missed, with an error in a change of 4.1% among films, against a bar of 3.5% and 19% for predicting no change", "least_change_taken_as_resolved": "7%"}, "dielectric constant κ": {"bar": "missed, with an error in a change of 37% (45% among films), against a bar of 15% and 90% for predicting no change", "least_change_taken_as_resolved": "45%"}, "Tauc gap": {"bar": "missed, with an error in a change of 23%, against a bar of 9% and 39% for predicting no change", "least_change_taken_as_resolved": "26%"}, "mean bond length": {"bar": "missed, with an error in a change of 2.7% among films, against a bar of 2% and 22% for predicting no change", "least_change_taken_as_resolved": "4%"}, "mean coordination number": {"bar": "missed, with an error in a change of 13% (15% among films), against a bar of 10% and 69% for predicting no change", "least_change_taken_as_resolved": "17%"}}}, "caution": "Some of these results are doubtful; see the notes after them.", "atoms_in_the_cell": {"B": 7, "N": 45, "O": 13, "Si": 35}, "density_g_per_cm3": 2.77, "youngs_modulus_gpa": 182.367, "mean_coordination": 3.81, "mean_bond_length_angstrom": 1.685, "formation_energy_ev_per_atom": -1.343, "bulk_modulus_gpa": 127.028, "shear_modulus_gpa": 72.326, "failures": [], "structure_from_the_learned_potential": {"cubic_cell_side_angstrom": 10.449, "positions_angstrom": {"B": [[0.209, 4.876, 2.857], [2.178, 8.377, 9.542], [6.723, 4.135, 3.313], [0.711, 9.107, 2.372], [4.471, 8.921, 9.925], [3.567, 3.115, 2.087], [5.537, 9.096, 4.561]], "N": [[0.764, 1.049, 7.187], [2.148, 2.939, 5.527], [3.494, 0.809, 7.076], [4.252, 3.206, 0.794], [5.562, 6.503, 2.532], [3.854, 4.296, 8.612], [1.933, 4.299, 0.122], [4.718, 2.073, 4.816], [8.643, 1.396, 2.512], [9.927, 6.486, 7.439], [2.146, 0.344, 4.738], [6.098, 7.749, 4.881], [1.532, 8.508, 3.419], [3.166, 6.406, 4.145], [7.303, 7.553, 7.566], [10.067, 8.257, 1.732], [8.268, 0.854, 5.659], [7.943, 4.646, 8.214], [7.476, 9.222, 2.17], [9.893, 3.571, 6.302], [7.072, 10.425, 8.656], [8.434, 4.015, 0.057], [0.902, 8.746, 6.328], [4.474, 10.307, 9.514], [6.134, 0.438, 0.999], [6.884, 3.498, 2.096], [2.32, 6.32, 6.859], [6.771, 4.944, 4.349], [6.132, 5.419, 0.016], [2.698, 2.185, 2.776], [3.951, 4.087, 3.109], [4.772, 6.372, 6.722], [0.088, 1.779, 4.153], [0.839, 0.094, 2.09], [6.39, 2.5, 9.775], [8.736, 1.767, 8.266], [8.64, 7.065, 9.865], [1.369, 7.415, 10.265], [1.846, 9.671, 8.907], [1.138, 5.905, 2.319], [9.001, 0.289, 0.294], [9.566, 9.28, 8.326], [10.287, 2.698, 0.991], [0.1, 3.738, 8.631], [5.279, 8.32, 0.532]], "O": [[0.779, 4.33, 3.932], [10.415, 5.561, 0.313], [3.531, 8.01, 9.446], [0.545, 6.598, 4.915], [3.566, 6.164, 1.254], [3.347, 8.538, 5.546], [9.368, 9.613, 3.91], [9.364, 4.556, 2.548], [5.505, 9.998, 5.578], [2.665, 1.895, 9.438], [6.041, 1.651, 7.078], [8.253, 7.051, 3.432], [5.076, 9.361, 3.261]], "Si": [[5.897, 3.629, 0.609], [7.489, 0.952, 7.078], [8.803, 7.662, 8.208], [0.631, 9.788, 7.668], [9.566, 4.781, 7.551], [8.781, 8.474, 2.882], [8.674, 0.066, 9.124], [3.095, 0.479, 8.713], [0.498, 3.195, 5.018], [4.076, 5.722, 2.914], [1.563, 6.814, 3.658], [1.949, 9.183, 4.974], [10.237, 2.406, 7.578], [7.752, 0.309, 1.497], [7.857, 3.119, 9.109], [0.772, 7.012, 6.475], [7.754, 5.516, 9.789], [2.181, 1.341, 6.153], [3.199, 3.4, 9.86], [6.204, 7.232, 6.499], [4.911, 1.05, 6.048], [3.502, 6.944, 5.71], [6.74, 6.533, 3.791], [5.955, 0.761, 9.759], [8.68, 3.334, 1.685], [5.251, 6.637, 0.868], [3.596, 5.548, 7.692], [1.841, 5.892, 0.717], [3.44, 2.897, 4.287], [10.087, 1.088, 1.358], [0.261, 3.94, 10.313], [5.825, 9.355, 1.81], [1.528, 1.126, 3.331], [10.126, 7.229, 0.34], [9.099, 0.799, 4.251]]}}, "structure_relaxed_by_dft": {"cubic_cell_side_angstrom": 10.438, "positions_angstrom": {"B": [[0.205, 4.888, 2.846], [2.182, 8.368, 9.525], [6.698, 4.129, 3.337], [0.716, 9.1, 2.363], [4.471, 8.911, 9.913], [3.573, 3.102, 2.079], [5.531, 9.084, 4.567]], "N": [[0.763, 1.051, 7.18], [2.146, 2.948, 5.518], [3.497, 0.818, 7.072], [4.253, 3.194, 0.791], [5.57, 6.491, 2.522], [3.887, 4.247, 8.595], [1.94, 4.298, 0.101], [4.721, 2.086, 4.819], [8.623, 1.408, 2.52], [9.912, 6.482, 7.43], [2.147, 0.348, 4.735], [6.094, 7.737, 4.88], [1.542, 8.499, 3.406], [3.176, 6.398, 4.147], [7.29, 7.539, 7.567], [10.057, 8.255, 1.724], [8.259, 0.836, 5.667], [7.927, 4.637, 8.189], [7.464, 9.217, 2.186], [9.876, 3.568, 6.282], [7.06, 10.407, 8.649], [8.397, 4.009, 0.05], [0.908, 8.739, 6.325], [4.467, 10.295, 9.506], [6.116, 0.437, 1.007], [6.876, 3.524, 2.103], [2.324, 6.304, 6.863], [6.756, 4.946, 4.369], [6.116, 5.418, 0.007], [2.698, 2.177, 2.772], [3.944, 4.084, 3.101], [4.773, 6.336, 6.721], [0.087, 1.772, 4.148], [0.838, 0.099, 2.076], [6.385, 2.49, 9.77], [8.726, 1.758, 8.262], [8.629, 7.051, 9.853], [1.364, 7.408, 10.238], [1.845, 9.666, 8.902], [1.148, 5.901, 2.308], [8.974, 0.31, 0.303], [9.556, 9.272, 8.325], [10.266, 2.714, 0.991], [0.087, 3.736, 8.61], [5.274, 8.317, 0.533]], "O": [[0.769, 4.334, 3.922], [10.408, 5.548, 0.308], [3.533, 7.995, 9.429], [0.563, 6.593, 4.914], [3.56, 6.158, 1.259], [3.35, 8.528, 5.548], [9.369, 9.606, 3.911], [9.343, 4.574, 2.544], [5.507, 9.991, 5.587], [2.636, 1.885, 9.437], [6.049, 1.674, 7.073], [8.259, 7.041, 3.431], [5.057, 9.345, 3.27]], "Si": [[5.895, 3.635, 0.607], [7.477, 0.937, 7.084], [8.793, 7.66, 8.202], [0.635, 9.782, 7.662], [9.542, 4.775, 7.527], [8.778, 8.469, 2.88], [8.66, 0.062, 9.125], [3.093, 0.478, 8.707], [0.496, 3.195, 5.001], [4.083, 5.719, 2.915], [1.574, 6.805, 3.65], [1.951, 9.176, 4.967], [10.218, 2.401, 7.559], [7.728, 0.319, 1.511], [7.84, 3.112, 9.09], [0.776, 7.005, 6.474], [7.729, 5.513, 9.757], [2.186, 1.351, 6.151], [3.202, 3.383, 9.847], [6.206, 7.19, 6.489], [4.918, 1.057, 6.047], [3.513, 6.936, 5.711], [6.745, 6.522, 3.784], [5.945, 0.758, 9.757], [8.658, 3.355, 1.683], [5.242, 6.635, 0.859], [3.596, 5.484, 7.661], [1.842, 5.888, 0.705], [3.44, 2.897, 4.28], [10.066, 1.104, 1.37], [0.268, 3.94, 10.29], [5.812, 9.347, 1.82], [1.527, 1.117, 3.323], [10.112, 7.218, 0.338], [9.086, 0.799, 4.255]]}}, "notes_on_the_results": {"known_limit": "Over the 6 cells of amorphous Si₈₅B₁₅ oxynitride with 77% N, 2 of the 37 B atoms have only two neighbours. The learned potential's fast quench often leaves such atoms, so boron's coordination here, and the properties that depend on it, needn't be a real glass's."}, "run_times": ["melt and quench on the learned potential PET-MAD-S 1.6 (with VASP's single points, to correct its pressure), 6 runs (98 to 103 atoms): 2,862 to 6,279 s each on 4 vCPUs (AMD EPYC, Intel Xeon).", "r²SCAN+rVV10 relaxation in VASP, 6 runs (98 to 103 atoms): 159 to 331 s each on 16 vCPUs (AMD EPYC, Intel Xeon).", "r²SCAN response to a field in VASP, 4 runs (98 atoms): 472 to 1,014 s each on 16 vCPUs (AMD EPYC, Intel Xeon).", "r²SCAN+rVV10 force constants in VASP, 4 runs (98 atoms): 480 to 692 s each on 16 vCPUs (AMD EPYC, Intel Xeon).", "r²SCAN+rVV10 elastic constants in VASP, 6 runs (98 to 103 atoms): 456 to 1,179 s each on 16 vCPUs (AMD EPYC, Intel Xeon).", "HSE06 levels in VASP, 4 runs (98 atoms): 67 to 110 s each on 16 vCPUs (AMD EPYC, Intel Xeon).", "r²SCAN optical spectrum in VASP, 4 runs (98 atoms): 317 to 576 s each on 16 vCPUs (AMD EPYC, Intel Xeon)."]}